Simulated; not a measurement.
{"formula": "La3Nb2N6", "space_group": "I4/mmm", "property": "Raman spectrum", "method": {"name": "harmonic modes at Γ, from force constants by perturbation theory in r²SCAN", "program": "The DFT code, with our own scripts for the modes and their symmetries", "known_error": "In our tests on 8 metals, half of 23 measured Raman lines were met within 2.1%, but three were 13 to 15% off."}, "notes": ["Only a few kinds of bond are examined in naming a mode's motion, so it may also stretch others.", "The lines' areas aren't calculated.", "The k-points can move a metal's low modes far: in our tests a denser mesh raised one by half in one metal, and made a large imaginary one real in another."], "caution": "Some of these results are doubtful; see the notes after them.", "values": {"lines_allowed_by_symmetry": 10, "strongest_line_cm-1": null, "strongest_line_percent_of_area": null, "strongest_line_efficiency_1e-9_per_cm_per_sr": null, "total_efficiency_1e-9_per_cm_per_sr": null, "lines": [{"frequency_cm-1": 73, "symmetry": "Eg", "kinetic_energy_and_motion": "La 87%"}, {"frequency_cm-1": 132, "symmetry": "Eg", "kinetic_energy_and_motion": "Nb 49%, N 47%"}, {"frequency_cm-1": 149, "symmetry": "A1g", "kinetic_energy_and_motion": "La 98%"}, {"frequency_cm-1": 181, "symmetry": "A1g", "kinetic_energy_and_motion": "Nb 82%, N 17%"}, {"frequency_cm-1": 272, "symmetry": "Eg", "kinetic_energy_and_motion": "N 61%, Nb 31%"}, {"frequency_cm-1": 319, "symmetry": "Eg", "kinetic_energy_and_motion": "N 91%"}, {"frequency_cm-1": 353, "symmetry": "B1g", "kinetic_energy_and_motion": "N 100%"}, {"frequency_cm-1": 457, "symmetry": "A1g", "kinetic_energy_and_motion": "N 91%"}, {"frequency_cm-1": 579, "symmetry": "Eg", "kinetic_energy_and_motion": "N 99%; stretches Nb–N"}, {"frequency_cm-1": 715, "symmetry": "A1g", "kinetic_energy_and_motion": "N 93%; stretches Nb–N"}], "optical_modes_by_where_symmetry_allows_them": {"Raman": "4A1g + B1g + 5Eg", "infrared": "4A2u + 5Eu", "neither Raman nor infrared": "B2u"}}, "structure": {"cell": {"a": 4.077, "c": 20.146}, "sites": [["La", "2a", 0, 0, 0], ["La", "4e", 0, 0, 0.1798], ["Nb", "4e", 0, 0, 0.3982], ["N", "4e", 0, 0, 0.3019], ["N", "8g", 0, 0.5, 0.0853]], "relaxed_in": "r²SCAN", "starting_structure": "a measured one from the Crystallography Open Database"}, "ground_state": {"method": "r²SCAN", "program": "dft", "energy_above_hull_meV_per_atom": 0, "magnetic_order": "none"}, "notes_on_the_results": {"notes": ["In r²SCAN the crystal has no gap, so any laser would be in resonance.", "A separate calculation of its harmonic spectrum, by frozen waves, found no imaginary mode at its own wavevectors."]}, "run_times": {"this_property": ["r²SCAN DFPT Γ-point phonons with their ground state (11 atoms, 576 k-points): 18 min on 16 vCPUs (AMD EPYC)."]}}